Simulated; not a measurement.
{"formula": "BaGa2As2", "space_group": "P2_1/c", "property": "lattice thermal conductivity", "of": {"temperature_K": 300}, "method": {"name": "the phonons' Boltzmann equation with three-phonon, four-phonon and isotope scattering, and wave-like tunnelling between branches, on forces from r²SCAN+rVV10", "program": "The DFT code, phono3py 4.13 and FourPhonon 1.3, with our own scripts for the force constants", "known_error": "In our test of r²SCAN near 300 K on 44 crystals that are bonded in three dimensions, it lay typically 13% above single crystals' measured values and 50% above polycrystals', and one in ten was off by a factor of 2."}, "notes": ["The conductivity is a mean over directions, for the perfect lattice as it is at 0 K, whether or not that survives to this temperature.", "The force constants were fitted to the forces in 70 randomly displaced supercells, with Born charges found by perturbation theory with r²SCAN.", "The strongest bonds set the cubic forces' share, which says little of a loosely held atom.", "The carriers' medians are weighted by the heat that each mode carries, and that of the free path needn't be the product of the other two. These medians follow whichever modes still carry the heat, so more scattering can raise them.", "Branches are counted from the lowest at each wavevector.", "The phonons' mesh has 441 wavevectors, and a listed mode's share of the heat is that of all its equivalent wavevectors together. The modes nearest Γ also stand for the longer waves that the mesh misses, so their shares, and those of the lowest frequencies, depend on the mesh.", "Tunnelling between branches is in the conductivity, and is left out of the shares of the heat and of the medians.", "An element's sites are numbered in the order in which the structure lists them.", "Wavevectors q are in the reciprocal axes of the conventional cell.", "The remaining notes are on the crystal's structure and ground state.", "The gap in r²SCAN+rVV10 is typically 20 to 30% too narrow, by our tests."], "caution": "The crystal's structure or ground state is in some doubt; see the notes after the results.", "structure": {"cell": {"a": 7.475, "b": 9.888, "c": 7.627, "beta": 115.39}, "sites": [["Ba", "4e", 0.0867, 0.1009, 0.2808], ["Ga", "4e", 0.4378, 0.0137, 0.7593], ["Ga", "4e", 0.4446, 0.7101, 0.8691], ["As", "4e", 0.2351, 0.6805, 0.0488], ["As", "4e", 0.2881, 0.1106, 0.9695]], "relaxed_in": "r²SCAN+rVV10", "starting_structure": "a measured one from the Crystallography Open Database"}, "values": {"conductivity_W_per_m_K": 2.4, "conductivity_by_axis_W_per_m_K": {"a": 2.1, "b": 2.3, "c": 2.9}, "principal_conductivities_W_per_m_K": [2.0, 2.3, 2.9], "isotopically_pure_conductivity_W_per_m_K": 2.4, "conductivity_in_100_nm_grains_W_per_m_K": 1.6, "conductivity_by_axis_within_one_100_nm_grain_W_per_m_K": {"a": 1.5, "b": 1.6, "c": 1.9}, "frequency_below_which_heat_is_carried_in_100_nm_grains_cm-1": {"50%": 42, "90%": 92}, "percent_of_heat_by_the_lowest_three_branches_in_100_nm_grains": 61, "lattice_thermal_diffusivity_mm2_per_s": 1.5, "isochoric_heat_capacity_MJ_per_m3_K": 1.55, "heat_carriers": {"median_free_path_nm": 34, "median_speed_km_per_s": 2.0, "median_lifetime_ps": 16, "percent_of_heat_capacity_that_carries_half_the_heat": 0.89}, "frequency_below_which_heat_is_carried_cm-1": {"50%": 34, "90%": 83}, "percent_of_heat_by_frequency_cm-1": {"0 to 20": 22, "20 to 40": 38, "40 to 60": 20, "60 to 80": 9, "80 to 100": 6, "100 to 120": 2, "over 120": 3}, "percent_of_heat_by_branch": {"1": 28, "2": 25, "3": 18, "4": 4, "5": 2, "6": 2, "7 to 60": 21}, "modes_that_carry_the_most_heat": [{"branch": 3, "at": "q = (0, 1/7, 0)", "equivalent_wavevectors": 2, "frequency_cm-1": 17, "speed_km_per_s": 3.5, "lifetime_ps": 71, "percent_of_heat": 2.1}, {"branch": 3, "at": "q = (1/9, 0, 0)", "equivalent_wavevectors": 2, "frequency_cm-1": 18, "speed_km_per_s": 3.3, "lifetime_ps": 65, "percent_of_heat": 2.1}, {"branch": 1, "at": "q = (1/9, 1/7, 0)", "equivalent_wavevectors": 4, "frequency_cm-1": 13, "speed_km_per_s": 1.8, "lifetime_ps": 130, "percent_of_heat": 2.0}, {"branch": 2, "at": "q = (1/9, 1/7, 0)", "equivalent_wavevectors": 4, "frequency_cm-1": 18, "speed_km_per_s": 3.2, "lifetime_ps": 41, "percent_of_heat": 2.0}, {"branch": 2, "at": "q = (1/9, 0, −1/7)", "equivalent_wavevectors": 2, "frequency_cm-1": 14, "speed_km_per_s": 2.2, "lifetime_ps": 120, "percent_of_heat": 2.0}, {"branch": 3, "at": "q = (1/9, 1/7, −1/7)", "equivalent_wavevectors": 4, "frequency_cm-1": 34, "speed_km_per_s": 4.0, "lifetime_ps": 21, "percent_of_heat": 1.8}, {"branch": 3, "at": "q = (0, 0, 1/7)", "equivalent_wavevectors": 2, "frequency_cm-1": 26, "speed_km_per_s": 3.7, "lifetime_ps": 39, "percent_of_heat": 1.8}, {"branch": 2, "at": "q = (0, 1/7, 1/7)", "equivalent_wavevectors": 4, "frequency_cm-1": 22, "speed_km_per_s": 3.2, "lifetime_ps": 31, "percent_of_heat": 1.7}], "heat_capacity_weighted_anharmonic_linewidth_percent_of_frequency": 1.4, "cubic_forces_at_classical_thermal_displacements_percent_of_harmonic": 20, "four_phonon_percent_of_heat_carrying_phonons_scattering": 5, "tunnelling_percent_of_conductivity": 6}, "ground_state": {"method": "r²SCAN+rVV10", "program": "dft", "energy_above_hull_meV_per_atom": 0, "magnetic_order": "none"}, "notes_on_the_results": {"notes": ["The direction of the lowest principal value lies 2° from the normal to b and c.", "The conductivity would be 5% higher without four-phonon scattering, and unchanged in the relaxation-time approximation.", "Our own correction for the longest sound waves, which phono3py's mesh samples poorly, gives 12% of the conductivity.", "The grains' walls are taken to scatter every phonon. The conductivity in grains includes 0.15 W/(m K) of tunnelling, which was calculated again with the walls' scattering added to the modes' widths. The values by axis within one grain include tunnelling.", "Tunnelling isn't calculated again for the mean values without four-phonon scattering and with one isotope of each element, but is held at 0.15 W/(m K).", "By the fitted force constants, the lowest optical mode at Γ is 42 cm⁻¹, with 51% of its kinetic energy on Ba, 33% on As (19% on As2 and 14% on As1) and 17% on Ga (13% on Ga2); and the lowest mode of the waves that double the cell, at q = (1/2, 0, 1/2), is 28 cm⁻¹, with 37% of its kinetic energy on As (22% on As2 and 15% on As1), 33% on Ba and 29% on Ga (16% on Ga1 and 14% on Ga2). Under 40 cm⁻¹ the fit can be off by tens of cm⁻¹, and can hide a weak instability. A mode can be low because its atoms are heavy, so these shares needn't show which atom is held most loosely.", "A separate calculation of its harmonic spectrum, by frozen waves, found no imaginary mode at its own wavevectors.", "The remaining notes are on the crystal's structure and ground state.", "Learned potentials relaxed some other structures of this formula and put them higher, and DFT didn't calculate them, so one may still be lower."]}, "run_times": {"this_property": ["Drawing of randomly displaced supercells: 2 s on 4 vCPUs (Intel Xeon).", "r²SCAN+rVV10 single point, 74 runs: from 13 s (60 atoms, 4 k-points) to 73 s (100 atoms, 6 k-points) on 16 vCPUs, summing to 41 min.", "r²SCAN DFPT permittivity and Born charges with their ground state (20 atoms, 45 k-points, 144-point k-mesh for the density and further k-points of its own for the field's response): 4.7 min on 16 vCPUs (AMD EPYC).", "phono3py and FourPhonon, phonon Boltzmann transport with three-phonon scattering and randomly sampled four-phonon processes, after a fit of force constants to given forces (20 atoms, 441 three-phonon q-points): 7.2 min on 16 vCPUs (Intel Xeon).", "Together these used 14 vCPU-hours."]}}